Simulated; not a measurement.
{"series": "Ions by the loss of OtBu from Hf(OtBu)ₙ, in the gas", "what_changes": "the number of OtBu ligands, n", "about": "These values are gathered from the members' own records, and the series may have further members that aren't given here. A pair of members is compared in the methods that have both. The methods disagree on it if two put it in opposite orders, each by more than any stated margin, and it's otherwise too close to tell if one is within that margin. Signs are counted likewise. A percentage is null where the mean size is within the margin. Agreement between methods doesn't show that they're right.", "quantities": [{"quantity": "the threshold at 0 K of dissociative attachment, with the electron on what is lost, in eV", "methods_and_checks": ["A threshold is the least energy that an electron has to bring for the parts at rest, with no barrier or resonance calculated, and a negative one means that the step gives out energy. Single points in PySCF, in a triple-zeta basis with diffuse functions (quadruple zeta for CCSD(T)), on ωB97X-D3(BJ) structures, with a shared spin–orbit shift and, unless the value is vertical, zero-point energy. A member may never have been made. Each ion has the lowest form that any start reached. Other isomers weren't searched for, and may lie lower. Thresholds of attachment aren't checked against measurements."], "members": [{"member": "e⁻ + Hf(OtBu)2 → Hf(OtBu) + OtBu⁻", "ωB97M-V": 3.52, "PBE0-D3(BJ)": 3.48, "r²SCAN-D4": 3.29, "B2GP-PLYP-D3(BJ)": 3.67}, {"member": "e⁻ + Hf(OtBu)3 → Hf(OtBu)2 + OtBu⁻", "ωB97M-V": 3.11, "PBE0-D3(BJ)": 3.3, "r²SCAN-D4": 3.58, "B2GP-PLYP-D3(BJ)": 3.22}, {"member": "e⁻ + Hf(OtBu)4 → Hf(OtBu)3 + OtBu⁻", "ωB97M-V": 3.52, "PBE0-D3(BJ)": 3.41, "r²SCAN-D4": 3.3, "B2GP-PLYP-D3(BJ)": 3.55}], "agreement": {"margin": 0.05, "all methods": {"on_each_member's_sign": {"agree": 3, "disagree": 0}, "on_each_pair's_order": {"agree": 0, "disagree": 2, "too_close_to_tell": 1}}, "PBE0-D3(BJ) against ωB97M-V": {"on_each_member's_sign": {"agree": 3, "disagree": 0}, "on_each_pair's_order": {"agree": 2, "disagree": 0, "too_close_to_tell": 1}, "mean_difference": 0.0133, "mean_absolute_difference_as_percent_of_the_mean_size": 3.3, "mean_absolute_difference_in_changes_between_members_as_percent_of_their_mean_size": 73.2}, "r²SCAN-D4 against ωB97M-V": {"on_each_member's_sign": {"agree": 3, "disagree": 0}, "on_each_pair's_order": {"agree": 0, "disagree": 2, "too_close_to_tell": 1}, "mean_difference": 0.00667, "mean_absolute_difference_as_percent_of_the_mean_size": 9.1, "mean_absolute_difference_in_changes_between_members_as_percent_of_their_mean_size": 170.7}, "B2GP-PLYP-D3(BJ) against ωB97M-V": {"on_each_member's_sign": {"agree": 3, "disagree": 0}, "on_each_pair's_order": {"agree": 2, "disagree": 0, "too_close_to_tell": 1}, "mean_difference": 0.0967, "mean_absolute_difference_as_percent_of_the_mean_size": 2.9, "mean_absolute_difference_in_changes_between_members_as_percent_of_their_mean_size": 29.3}}}, {"quantity": "the threshold at 0 K of dissociative ionisation, in eV", "methods_and_checks": ["A threshold is the least energy that an electron has to bring for the parts at rest, with no barrier or resonance calculated, and a negative one means that the step gives out energy. Single points in PySCF, in a triple-zeta basis with diffuse functions (quadruple zeta for CCSD(T)), on ωB97X-D3(BJ) structures, with a shared spin–orbit shift and, unless the value is vertical, zero-point energy. A member may never have been made. Each ion has the lowest form that any start reached. Other isomers weren't searched for, and may lie lower. The check that follows covers only the members that are marked as within it. On 16 measured thresholds of dissociative ionisation (of halomethanes, three hydrides and three carbonyls), ωB97M-V is off by a mean of 0.25 eV (2.1%), which passes the limit of 3% that was set beforehand, as do its trends."], "members": [{"member": "e⁻ + Hf(OtBu)3 → Hf(OtBu)2⁺ + OtBu + 2 e⁻", "ωB97M-V": 10.93, "PBE0-D3(BJ)": 10.68, "r²SCAN-D4": 10.77, "B2GP-PLYP-D3(BJ)": 10.91}, {"member": "e⁻ + Hf(OtBu)4 → Hf(OtBu)3⁺ + OtBu + 2 e⁻", "ωB97M-V": 10.89, "PBE0-D3(BJ)": 10.66, "r²SCAN-D4": 10.63, "B2GP-PLYP-D3(BJ)": 10.92}], "agreement": {"margin": 0.05, "all methods": {"on_each_member's_sign": {"agree": 2, "disagree": 0}, "on_each_pair's_order": {"agree": 0, "disagree": 0, "too_close_to_tell": 1}}, "PBE0-D3(BJ) against ωB97M-V": {"on_each_member's_sign": {"agree": 2, "disagree": 0}, "on_each_pair's_order": {"agree": 0, "disagree": 0, "too_close_to_tell": 1}, "mean_difference": -0.24, "mean_absolute_difference_as_percent_of_the_mean_size": 2.2, "mean_absolute_difference_in_changes_between_members_as_percent_of_their_mean_size": null}, "r²SCAN-D4 against ωB97M-V": {"on_each_member's_sign": {"agree": 2, "disagree": 0}, "on_each_pair's_order": {"agree": 0, "disagree": 0, "too_close_to_tell": 1}, "mean_difference": -0.21, "mean_absolute_difference_as_percent_of_the_mean_size": 1.9, "mean_absolute_difference_in_changes_between_members_as_percent_of_their_mean_size": null}, "B2GP-PLYP-D3(BJ) against ωB97M-V": {"on_each_member's_sign": {"agree": 2, "disagree": 0}, "on_each_pair's_order": {"agree": 0, "disagree": 0, "too_close_to_tell": 1}, "mean_difference": 0.005, "mean_absolute_difference_as_percent_of_the_mean_size": 0.2, "mean_absolute_difference_in_changes_between_members_as_percent_of_their_mean_size": null}}}, {"quantity": "the threshold at 0 K of dissociative attachment, with the electron on what remains, in eV", "methods_and_checks": ["A threshold is the least energy that an electron has to bring for the parts at rest, with no barrier or resonance calculated, and a negative one means that the step gives out energy. Single points in PySCF, in a triple-zeta basis with diffuse functions (quadruple zeta for CCSD(T)), on ωB97X-D3(BJ) structures, with a shared spin–orbit shift and, unless the value is vertical, zero-point energy. A member may never have been made. Each ion has the lowest form that any start reached. Other isomers weren't searched for, and may lie lower. Thresholds of attachment aren't checked against measurements."], "members": [{"member": "e⁻ + Hf(OtBu)3 → Hf(OtBu)2⁻ + OtBu", "ωB97M-V": 4.74, "PBE0-D3(BJ)": 4.71, "r²SCAN-D4": 4.81, "B2GP-PLYP-D3(BJ)": 4.93}, {"member": "e⁻ + Hf(OtBu)4 → Hf(OtBu)3⁻ + OtBu", "ωB97M-V": 4.91, "PBE0-D3(BJ)": 4.77, "r²SCAN-D4": 4.74, "B2GP-PLYP-D3(BJ)": 4.99}], "agreement": {"margin": 0.05, "all methods": {"on_each_member's_sign": {"agree": 2, "disagree": 0}, "on_each_pair's_order": {"agree": 0, "disagree": 1}}, "PBE0-D3(BJ) against ωB97M-V": {"on_each_member's_sign": {"agree": 2, "disagree": 0}, "on_each_pair's_order": {"agree": 1, "disagree": 0}, "mean_difference": -0.085, "mean_absolute_difference_as_percent_of_the_mean_size": 1.8, "mean_absolute_difference_in_changes_between_members_as_percent_of_their_mean_size": 64.7}, "r²SCAN-D4 against ωB97M-V": {"on_each_member's_sign": {"agree": 2, "disagree": 0}, "on_each_pair's_order": {"agree": 0, "disagree": 1}, "mean_difference": -0.05, "mean_absolute_difference_as_percent_of_the_mean_size": 2.5, "mean_absolute_difference_in_changes_between_members_as_percent_of_their_mean_size": 141.2}, "B2GP-PLYP-D3(BJ) against ωB97M-V": {"on_each_member's_sign": {"agree": 2, "disagree": 0}, "on_each_pair's_order": {"agree": 1, "disagree": 0}, "mean_difference": 0.135, "mean_absolute_difference_as_percent_of_the_mean_size": 2.8, "mean_absolute_difference_in_changes_between_members_as_percent_of_their_mean_size": 64.7}}}]}